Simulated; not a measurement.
{"formula": "C6H26As2Mn3N8S6", "space_group": "P-1", "property": "magnetic ordering temperature, exchange couplings and magnons", "method": {"name": "r²SCAN linear response, with a classical Monte Carlo", "program": "The DFT code and UppASD 6.0.2", "known_error": "On insulators it came within a fifth of the measured ordering temperature for 10 of 16 in our first test, but within a quarter for only 3 of 11 in a second, where it gave 0.5 to 5 times the measured one."}, "notes": ["These values belong to the calculated collinear order, which may well not be the real one, and another order would have others.", "The spins are turned slightly, with all the electrons free to relax, and the energy is mapped on E = −Σ J e·e over pairs of unit vectors, so a positive J favours parallel spins.", "The response is on a k-mesh of 45 points, with 522 empty bands and a smearing of 0.05 eV.", "The model leaves out anisotropy, which can hold a collinear order against a small gain.", "The Curie–Weiss temperature is much rougher than an ordering temperature, and can have the wrong sign where couplings compete.", "A coupling's neighbours are the number of such pairs that an atom of its first site has, on average.", "With the same couplings, quantum spins S would have mean-field and Curie–Weiss temperatures (S + 1)/S times as large as these classical ones.", "For Cr, Mn, Fe and Ni, r²SCAN's couplings are about 1.1 to 1.7 times too strong (judging by Alaei et al., arXiv:2504.15764). Classical spins order too low, which partly hides that in the temperature.", "An element's sites are numbered as they come in the structure.", "The remaining notes are on the crystal's structure and ground state.", "Without a U, the gap in r²SCAN+rVV10 of a compound with moments on an open d shell can be several times too narrow.", "r²SCAN+rVV10 can choose the wrong magnetic order, or give one to a crystal that really has none."], "caution": "Some of these results are doubtful; see the notes after them.", "values": {"curie_temperature_K": null, "mean_field_temperature_K": null, "curie_weiss_temperature_K": -132, "model_keeps_the_order": false, "magnon_bandwidth_meV": null, "mean_spins_with_what_they_induce_μB": {"Mn1": 4.95, "Mn2": 4.98, "Mn3": 4.96}, "chief_couplings": [{"pair": "Mn1–Mn2", "distance_Å": 3.97, "neighbours": 2, "spins": "opposed", "J_meV": -9.6}, {"pair": "Mn1–Mn2", "distance_Å": 7.65, "neighbours": 2, "spins": "opposed", "J_meV": -0.15}, {"pair": "Mn1–Mn3", "distance_Å": 5.18, "neighbours": 2, "spins": "opposed", "J_meV": -13.9}, {"pair": "Mn2–Mn3", "distance_Å": 6.34, "neighbours": 2, "spins": "parallel", "J_meV": -0.3}, {"pair": "Mn2–Mn3", "distance_Å": 6.71, "neighbours": 2, "spins": "parallel", "J_meV": -1.0}]}, "structure": {"cell": {"a": 7.681, "b": 7.938, "c": 9.897, "alpha": 74.47, "beta": 70.98, "gamma": 74.62}, "sites": [["Mn", "1a", 0, 0, 0], ["Mn", "1c", 0, 0.5, 0], ["Mn", "1f", 0.5, 0, 0.5], ["C", "2i", 0.0941, 0.97, 0.5179], ["C", "2i", 0.1613, 0.2741, 0.4409], ["C", "2i", 0.3242, 0.3715, 0.3749], ["As", "2i", 0.3777, 0.2, 0.8599], ["N", "2i", 0.1436, 0.7492, 0.1206], ["N", "2i", 0.2236, 0.6155, 0.0326], ["N", "2i", 0.2304, 0.0846, 0.4318], ["N", "2i", 0.4686, 0.2941, 0.4538], ["H", "2i", 0.0418, 0.6997, 0.2073], ["H", "2i", 0.0739, 0.9645, 0.6337], ["H", "2i", 0.0519, 0.3384, 0.3846], ["H", "2i", 0.1028, 0.2817, 0.5564], ["H", "2i", 0.1588, 0.8353, 0.4978], ["H", "2i", 0.2429, 0.7774, 0.1547], ["H", "2i", 0.2631, 0.0777, 0.3242], ["H", "2i", 0.2936, 0.678, 0.9326], ["H", "2i", 0.2723, 0.5142, 0.3756], ["H", "2i", 0.3172, 0.5155, 0.0752], ["H", "2i", 0.3891, 0.3551, 0.2617], ["H", "2i", 0.4144, 0.6533, 0.6057], ["H", "2i", 0.4195, 0.3398, 0.5496], ["S", "2i", 0.1723, 0.1783, 0.0844], ["S", "2i", 0.2171, 0.4554, 0.7532], ["S", "2i", 0.3072, 0.9897, 0.7831]], "relaxed_in": "r²SCAN+rVV10", "starting_structure": "a measured one from the Crystallography Open Database"}, "ground_state": {"method": "r²SCAN+rVV10", "program": "dft", "energy_above_hull_meV_per_atom": 116, "magnetic_order": "ferrimagnetic", "kind_of_order_is_decided_in_this_method": false}, "notes_on_the_results": {"notes": ["In this calculation it is an insulator.", "All of one atom's couplings add up to: Mn1 +47.2, Mn2 +15.7, Mn3 +24.9 meV. In such a sum each counts as positive where it favours this order. The model fades them out between 7 and 14 Å, and each sum is of the faded ones, though the chief couplings are given whole. In the model, parallel spins lie 32 meV per spin above this order, with the structure held.", "Cooled in UppASD, the model ends in another collinear order, 0.24 meV per spin below this order. That gain is 1.6% of the cooled state's energy. In that state the Mn1–Mn2 pairs at 7.65 Å that are opposed in this order have a mean cosine of +1.00, and the Mn2–Mn2 pairs at 9.47 Å that are parallel in this order have a mean cosine of −1.00.", "In a classical Monte Carlo (UppASD) the cooled state orders at 46 K, against 127 K in mean field. Since that state isn't the collinear order that was calculated, neither of its temperatures is given as a value. In one direction its order has next to no stiffness, since its layers or chains are hardly coupled or since couplings cancel, and a lone layer or chain of such spins never quite orders. So the Monte Carlo's figure is only an estimate: the temperature at which the order spreads across the finite sample that was simulated, or across one of its layers. Whether and where the real crystal orders would depend on its anisotropy and on quantum fluctuations, which are left out. In a ferrimagnet the Curie–Weiss temperature describes only the susceptibility far above the transition, and says little about the transition itself.", "The remaining notes are on the crystal's structure and ground state.", "The magnetic order is undecided, since the lowest states are too close to rank with confidence.", "The gap depends on the order: in r²SCAN+rVV10 and on the same k-points, another state, with opposed spins and no net moment, has a gap that is 0.11 eV wider."]}, "run_times": {"this_property": ["r²SCAN single point (51 atoms, 36 k-points, spin-polarised, light settings): 20 s on 16 vCPUs (Intel Xeon).", "r²SCAN single point with exchange couplings (51 atoms, 45 k-points, spin-polarised): 7.2 min on 32 vCPUs (AMD EPYC).", "UppASD, classical Heisenberg Monte Carlo temperature scan with the model's ground state (3 spins and 94 couplings per cell, supercells of some thousands of spins): 81 s on 16 vCPUs (AMD EPYC).", "Together these used 4.3 vCPU-hours."]}}